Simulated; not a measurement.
{"formula": "Ca8IrSn2", "space_group": "C2/m", "property": "plasma frequency and Fermi velocity", "method": {"name": "r²SCAN", "program": "The DFT code and BoltzTraP2 26.3.1", "known_error": "In our tests on 28 metals, its plasma frequencies missed the measured ones by 13% in the median and were mostly too high, most of all in the magnets Fe and FeSn, at 1.7 and 2.6 times the measured."}, "notes": ["BoltzTraP2 interpolated the bands from 1352 irreducible k-points. The sums over the Fermi surface are at 300 K, without spin–orbit coupling. The plasma frequency is Drude's, unscreened. All electrons are taken to have one mean free path λ, which isn't calculated. Correlations that make electrons heavier are left out."], "values": {"plasma_frequency_eV": 1.74, "rms_fermi_velocity_1e5_m_per_s": 2.67, "resistivity_times_mean_free_path_1e-16_ohm_m2": 50.3, "lowest_plasma_frequency_eV": 1.18, "highest_plasma_frequency_eV": 2.18, "resistivity_times_mean_free_path_along_best_axis_1e-16_ohm_m2": 37.8, "resistivity_times_mean_free_path_along_worst_axis_1e-16_ohm_m2": 87.0}, "structure": {"cell": {"a": 18.746, "b": 5.304, "c": 7.148, "beta": 109.24}, "sites": [["Ca", "4i", 0.0954, 0, 0.4124], ["Ca", "4i", 0.1448, 0, 0.9377], ["Ca", "4i", 0.2953, 0, 0.7239], ["Ca", "4i", 0.4806, 0, 0.2027], ["Ir", "2a", 0, 0, 0], ["Sn", "4i", 0.317, 0, 0.2957]], "relaxed_in": "r²SCAN", "starting_structure": "a calculated one from the Alexandria database"}, "ground_state": {"method": "r²SCAN", "program": "dft", "energy_above_hull_meV_per_atom": 53, "magnetic_order": "none"}, "notes_on_the_results": {"notes": ["The plasma frequency is 2.18 eV along b, 1.71 at 5° from c and 1.18 at 5° from the normal to the bc plane, with a root mean square of 1.74. On their own k-mesh, these sums have 0.50 states per eV and atom at the Fermi level.", "The resistivity times λ is 37.8 × 10⁻¹⁶ Ω m² along b, 46.2 at 5° from c and 87.0 at 5° from the normal to the bc plane, with a harmonic mean of 50.3."]}, "run_times": {"this_property": ["r²SCAN single point with band energies, 7 runs (11 atoms, 144 k-points): from 14 s (bands at 70 k-points) to 57 s (bands at 1,352 k-points) on 16 vCPUs (AMD EPYC), summing to 3.9 min.", "BoltzTraP2, band interpolation and Boltzmann transport, 4 runs (11 atoms, 5 bands): from 2 s (70 irreducible k-points) to 8 s (1,352 irreducible k-points) on 4 vCPUs (AMD EPYC), summing to 16 s.", "Together these used 64 vCPU-minutes."]}}